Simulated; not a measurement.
{"formula": "HfTiO4", "space_group": "I4_1/a", "property": "infrared spectrum", "method": {"name": "r²SCAN, from the harmonic vibrations at Γ and the Born charges", "program": "dft", "known_error": "In our tests of r²SCAN on 200 measured infrared and Raman lines of 41 crystals, half of the frequencies were within 1.6% and nine in ten within 7%, soft ones worst, but no intensity was compared with a measurement."}, "notes": ["By symmetry, the optical modes are 3Ag + 5Bg + 5Eg, seen in Raman spectra alone; 4Au + 4Eu, seen in infrared spectra alone; and 3Bu, seen in neither.", "Only a few kinds of bond are examined in naming a mode's motion, so it may also stretch others.", "The lines are at their harmonic, transverse frequencies. Stability away from Γ wasn't calculated. Intensities are areas, averaged over directions and for a mole of the formula as it's written. A relative one has the largest as 100, and is null where symmetry forbids the line. Brackets give the direction of the field that is absorbed. Only the main shares of the kinetic energy are given.", "The values leave out spin–orbit coupling.", "The remaining notes are on the crystal's structure and ground state.", "In a wide-gap oxide of Ti, V, Nb, Ta, Mo or W, the gap in r²SCAN is typically 0 to 15% below the measured edge of absorption, by our tests."], "structure": {"origin_choice": 2, "cell": {"a": 4.944, "c": 10.421}, "sites": [["Hf", "4a", 0, 0.25, 0.125], ["Ti", "4b", 0, 0.25, 0.625], ["O", "16f", 0.1862, 0.0172, 0.2885]], "relaxed_in": "r²SCAN", "starting_structure": "a calculated one from the Alexandria database"}, "values": {"infrared_active_lines": 8, "strongest_line_cm-1": 588, "its_intensity_km_per_mol": 3397, "total_intensity_km_per_mol": 7926, "highest_polar_longitudinal_frequency_cm-1": 837, "lines": [{"frequency_cm-1": 129, "symmetry": "Eg", "relative_intensity": null, "raman_active": true, "kinetic_energy": "Hf 88%"}, {"frequency_cm-1": 134, "symmetry": "Au (∥ c)", "relative_intensity": 0, "raman_active": false, "kinetic_energy": "Ti 51%, O 35%", "motion": "bends TiO₄ groups"}, {"frequency_cm-1": 135, "symmetry": "Bg", "relative_intensity": null, "raman_active": true, "kinetic_energy": "Hf 56%, Ti 29%, O 15%"}, {"frequency_cm-1": 139, "symmetry": "Eu (⊥ c)", "relative_intensity": 26, "raman_active": false, "kinetic_energy": "O 89%", "motion": "bends TiO₄ groups"}, {"frequency_cm-1": 219, "symmetry": "Bg", "relative_intensity": null, "raman_active": true, "kinetic_energy": "Hf 42%, O 37%, Ti 21%"}, {"frequency_cm-1": 240, "symmetry": "Au (∥ c)", "relative_intensity": 15, "raman_active": false, "kinetic_energy": "O 73%, Hf 25%"}, {"frequency_cm-1": 241, "symmetry": "Ag", "relative_intensity": null, "raman_active": true, "kinetic_energy": "O 100%", "motion": "turns TiO₄ groups"}, {"frequency_cm-1": 242, "symmetry": "Eg", "relative_intensity": null, "raman_active": true, "kinetic_energy": "O 46%, Ti 45%", "motion": "shifts TiO₄ groups"}, {"frequency_cm-1": 245, "symmetry": "Eu (⊥ c)", "relative_intensity": 15, "raman_active": false, "kinetic_energy": "Ti 38%, Hf 32%, O 30%"}, {"frequency_cm-1": 303, "symmetry": "Bu", "relative_intensity": null, "raman_active": false, "kinetic_energy": "O 100%", "motion": "turns TiO₄ groups"}, {"frequency_cm-1": 339, "symmetry": "Ag", "relative_intensity": null, "raman_active": true, "kinetic_energy": "O 100%", "motion": "bends TiO₄ groups"}, {"frequency_cm-1": 379, "symmetry": "Bg", "relative_intensity": null, "raman_active": true, "kinetic_energy": "O 69%, Ti 30%", "motion": "bends TiO₄ groups"}, {"frequency_cm-1": 408, "symmetry": "Eg", "relative_intensity": null, "raman_active": true, "kinetic_energy": "O 68%, Ti 30%", "motion": "bends TiO₄ groups"}, {"frequency_cm-1": 412, "symmetry": "Eu (⊥ c)", "relative_intensity": 38, "raman_active": false, "kinetic_energy": "O 94%", "motion": "turns TiO₄ groups"}, {"frequency_cm-1": 476, "symmetry": "Eg", "relative_intensity": null, "raman_active": true, "kinetic_energy": "O 97%", "motion": "stretches Hf–O"}, {"frequency_cm-1": 492, "symmetry": "Au (∥ c)", "relative_intensity": 28, "raman_active": false, "kinetic_energy": "O 79%, Ti 20%", "motion": "bends TiO₄ groups"}, {"frequency_cm-1": 530, "symmetry": "Bg", "relative_intensity": null, "raman_active": true, "kinetic_energy": "O 99%", "motion": "bends TiO₄ groups"}, {"frequency_cm-1": 588, "symmetry": "Eu (⊥ c)", "relative_intensity": 100, "raman_active": false, "kinetic_energy": "O 65%, Ti 34%", "motion": "stretches Ti–O antisymmetrically"}, {"frequency_cm-1": 626, "symmetry": "Au (∥ c)", "relative_intensity": 10, "raman_active": false, "kinetic_energy": "O 91%", "motion": "stretches Ti–O antisymmetrically"}, {"frequency_cm-1": 637, "symmetry": "Bu", "relative_intensity": null, "raman_active": false, "kinetic_energy": "O 100%", "motion": "bends TiO₄ groups"}, {"frequency_cm-1": 711, "symmetry": "Eg", "relative_intensity": null, "raman_active": true, "kinetic_energy": "O 87%", "motion": "stretches Ti–O antisymmetrically"}, {"frequency_cm-1": 715, "symmetry": "Bg", "relative_intensity": null, "raman_active": true, "kinetic_energy": "O 80%, Ti 20%", "motion": "stretches Ti–O antisymmetrically"}, {"frequency_cm-1": 742, "symmetry": "Bu", "relative_intensity": null, "raman_active": false, "kinetic_energy": "O 100%", "motion": "stretches Ti–O symmetrically"}, {"frequency_cm-1": 786, "symmetry": "Ag", "relative_intensity": null, "raman_active": true, "kinetic_energy": "O 100%", "motion": "stretches Ti–O symmetrically"}]}, "ground_state": {"method": "r²SCAN", "program": "dft", "energy_above_hull_meV_per_atom": 19, "magnetic_order": "none"}, "notes_on_the_results": {"notes": ["The Born charges, as means over directions and each element's atoms, are 5.60 for Hf, 4.97 for Ti and −2.64 for O. A line's dipole needn't follow from the mean Born charges, since their principal values run from −4.01 to −1.56 for O."]}, "run_times": {"this_property": ["r²SCAN DFPT Γ-point phonons, permittivity and Born charges with their ground state (12 atoms, 75 k-points, further k-points of its own for the field's response): 19 s on 16 vCPUs (AMD EPYC)."]}}